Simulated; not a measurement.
{"formula": "LaNiGa", "space_group": "P2_1/c", "property": "relaxed structure and formation energy", "method": {"name": "r²SCAN", "program": "dft", "known_error": "On alloys and other crystals with few anions or none in our tests, it missed measured formation enthalpies by 0.05 eV per atom and volumes by 1.5% on average. Its competing phases and elements may have used one too. Put on one zero, their energies agreed within 0.13 meV per atom in nine of ten, but about one magnetic run in fifty ended in another state."}, "notes": ["A learned potential took the relaxation's first steps, and DFT finished it. No distortion of lower symmetry was looked for, except any that an order of spins or orbitals brings, so the crystal may be unstable against one.", "The hull is built from a list of measured and predicted phases of these elements, in the same method. Most of those were relaxed by a learned potential and then loosely by DFT, which in a few left the potential's cell as it was.", "In our tests the cohesive energies of 22 transition metals missed by 0.4 eV per atom on average, and a compound carries its elements' errors in proportion.", "The states at the Fermi level are averaged over about 0.1 eV.", "The formation energy is relative to double hcp La, ferromagnetic fcc Ni and α-Ga."], "caution": "Some of these results are doubtful; see the notes after them.", "structure": {"cell": {"a": 5.987, "b": 6.379, "c": 7.963, "beta": 124.98}, "sites": [["La", "4e", 0.2043, 0.1395, 0.4104], ["Ni", "4e", 0.3672, 0.6087, 0.3338], ["Ga", "4e", 0.2749, 0.6334, 0.5879]], "relaxed_in": "r²SCAN", "before_relaxation": {"source": "a calculated one from the Materials Project", "space_group": "P2_1/c", "cell": {"a": 6.083, "b": 6.426, "c": 7.784, "beta": 123.93}, "sites": [["La", "4e", 0.215, 0.1484, 0.4163], ["Ni", "4e", 0.367, 0.5921, 0.3224], ["Ga", "4e", 0.261, 0.6373, 0.5786]]}}, "values": {"formation_energy_eV_per_atom": -0.615, "energy_above_hull_meV_per_atom": 0, "cohesive_energy_eV_per_atom": 4.42, "band_gap_eV": 0.0, "states_at_fermi_level_per_eV_per_atom": 0.46, "unenhanced_sommerfeld_coefficient_mJ_per_K2_per_mol_of_atoms": 1.08, "density_g_per_cm3": 7.13, "volume_Å3_per_atom": 20.76, "magnetic_order": "none", "dimensions_of_bonding": 3, "is_polar": false, "nearest_neighbours_Å": {"Ni–Ga": 2.37, "La–Ni": 2.71}, "neighbours": {"La": "5 Ni (2 at 2.71 to 2.81 and 3 at 3.31 to 3.67 Å, the nearest two 145° apart), 7 Ga at 3.22 to 3.45 Å and 4 La (1 at 3.46, 1 at 3.90 and 2 at 3.94 Å)", "Ni": "3 Ga (1 at 2.37, 1 at 2.39 and 1 at 2.42 Å), 1 Ni at 2.58 Å and 4 La (2 at 2.71 to 2.81 and 2 at 3.31 to 3.32 Å)", "Ga": "3 Ni (1 at 2.37, 1 at 2.39 and 1 at 2.42 Å), 7 La at 3.22 to 3.45 Å and 1 Ga at 3.23 Å"}, "lowest_mixture_of_other_formulas": [{"formula": "LaNi2Ga", "space_group": "Pmma", "share_of_atoms": 0.444, "formation_energy_eV_per_atom": -0.507, "structure_is_by_analogy": true}, {"formula": "La3Ni2Ga2", "space_group": "Pbcm", "share_of_atoms": 0.389, "formation_energy_eV_per_atom": -0.533, "structure_is_from": "the Materials Project"}, {"formula": "LaGa2", "space_group": "P6/mmm", "share_of_atoms": 0.167, "formation_energy_eV_per_atom": -0.819, "structure_is_from": "the Materials Project"}], "energy_above_that_mixture_meV_per_atom": -46}, "measured": ["Measured: volume 20.64 Å³/atom (diffraction)."], "notes_on_the_results": {"notes": ["Learned potentials relaxed some other structures of this formula and put them higher, and DFT didn't calculate them, so one may still be lower.", "No lower state came from starting with parallel or opposed spins."]}, "run_times": {"relaxation_and_ground_state": ["r²SCAN single point, 3 runs (12 atoms): from 15 s (126 k-points, light settings) to 20 s (144 k-points, light settings) on 4 vCPUs (AMD EPYC), summing to 55 s.", "r²SCAN single point, 9 runs: from 12 s to 20 s (both of those: 12 atoms, 126 k-points, spin-polarised, light settings) on 16 vCPUs, summing to 2.5 min.", "r²SCAN relaxation (12 atoms, 144 k-points, 8 steps): 19 s on 16 vCPUs (AMD EPYC).", "r²SCAN single point with band energies (12 atoms, 180 k-points, bands at 272 k-points): 24 s on 16 vCPUs (AMD EPYC).", "Together these used 55 vCPU-minutes."]}}